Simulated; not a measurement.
{"material": "amorphous Hf₀.₆Si₀.₄O₁.₂₂N₀.₅₂ on 4H-SiC", "family": "amorphous insulators on GaN and silicon carbide", "design": {"channel": "4H-SiC", "host": "Hf", "guest": "Si", "share": 0.4, "nitrogen": 0.3}, "what": "one cell of amorphous Hf₀.₆Si₀.₄O₁.₂₂N₀.₅₂", "formula": "Hf24N20O50Si16", "method": "Quenched from the melt with the learned potential PET-MAD, which also gave the vibrations, and relaxed with its cell in r²SCAN (our DFT code). The gap with vibrations is from one snapshot, so its difference from the gap at rest is noisy. A gap is at Γ. It passes over one filled level for every 20 anions, and up to as many empty ones that are spread over fewer than ten atoms. The optical permittivity is from r²SCAN in VASP.", "check_against_measurements": {"summary": "Barriers for holes were compared with 18 photoemission values from three groups, mostly of simple oxides on GaN. A change of insulator within one group's values was 0.63 eV off, against 1.03 eV for predicting no change, but among the metal oxides alone it was hardly better than predicting no change. Barriers for electrons failed the same check (1.6 eV off, no better than no change), and oxynitrides, the interface's own dipole and the other properties are unchecked.", "properties": {"barrier for holes": {"bar": "missed, with an error in a change of 0.63 eV, where 0.5 was allowed and predicting no change gives 1.03", "least_change_taken_as_resolved": "0.65 eV"}}, "failed": {"barrier for electrons": "an error in a change of 1.63 eV, against a bar of 0.50 and 1.60 for predicting no change"}}, "known_limit": "Against 12 measured cases on GaN and SiC, ten of this method's conduction edges were within about 0.8 eV, as often high as low. MgO's was about 3 eV too low, and that of an oxide of Al and Ti 1.5 eV too high. So a change in the barrier for electrons between insulators was no better than predicting none.", "caveats": ["By our own rule, a cell is partly crystallised if its cations' strongest Bragg peak is over half a perfect crystal's. Glassy ones have 0.15 to 0.4 of it, and some lie between.", "The hybrid's gaps of these glasses can miss those of real films by about 2 eV either way. Silica's is 9.9 eV against a measured 8.9 (Afanas'ev and Stesmans, 2000), and MgO's barriers on GaN are 2.3 eV for holes and 0.1 for electrons, against a measured 1.2 and 2.8 (Supardan and colleagues, 2019)."], "quench_ps": 14.4, "partly_crystallised": false, "density_g_cm3": 6.856, "optical_permittivity_zz": 4.02, "gap_ev": {"r2scan": 3.68, "hse06": 4.58, "dielectric_dependent_pbe0": 5.326, "dielectric_dependent_pbe0_with_vibrations": 5.13}, "cations": {"Hf": {"anions_around": 6.208, "median_bond_angstrom": 2.142}, "Si": {"anions_around": 4.0, "median_bond_angstrom": 1.666}}, "largest_force_left_ev_angstrom": 0.058, "structure_from_learned_potential": {"lattice_angstrom": [[11.211, 0.0, 0.0], [0.0, 11.211, 0.0], [0.0, 0.0, 11.211]], "sites_fractional": [["Hf", 0.7356, 0.0773, 0.3341], ["O", 0.7053, 0.4701, 0.1405], ["O", 0.8362, 0.5166, 0.9576], ["Hf", 0.6999, 0.7933, 0.4767], ["N", 0.1459, 0.1782, 0.4441], ["N", 0.3127, 0.0652, 0.6157], ["N", 0.5699, 0.9357, 0.0028], ["Si", 0.075, 0.459, 0.0391], ["O", 0.5163, 0.4903, 0.6444], ["O", 0.0212, 0.0287, 0.1414], ["O", 0.0821, 0.9068, 0.3758], ["O", 0.9479, 0.2512, 0.5758], ["O", 0.6629, 0.8928, 0.6402], ["N", 0.4415, 0.7748, 0.1832], ["Si", 0.8909, 0.9449, 0.8226], ["Hf", 0.9753, 0.1007, 0.5066], ["Si", 0.0928, 0.7046, 0.1653], ["O", 0.1733, 0.6576, 0.274], ["Hf", 0.4551, 0.7019, 0.3594], ["Hf", 0.4416, 0.0706, 0.9582], ["O", 0.9323, 0.0671, 0.7545], ["Hf", 0.5825, 0.8265, 0.8385], ["Hf", 0.9475, 0.2002, 0.1298], ["O", 0.6207, 0.4246, 0.8403], ["Si", 0.4299, 0.4169, 0.3161], ["O", 0.1998, 0.6797, 0.7523], ["O", 0.333, 0.4994, 0.8137], ["N", 0.7531, 0.9555, 0.1883], ["O", 0.7884, 0.0734, 0.5274], ["Si", 0.3231, 0.6477, 0.8199], ["Si", 0.477, 0.2955, 0.0688], ["O", 0.1488, 0.2384, 0.2057], ["N", 0.0932, 0.9717, 0.5914], ["O", 0.8607, 0.8676, 0.4155], ["Hf", 0.6549, 0.5341, 0.9711], ["Hf", 0.8706, 0.5804, 0.1415], ["N", 0.8864, 0.3592, 0.7671], ["Si", 0.1708, 0.2875, 0.3405], ["O", 0.1975, 0.9874, 0.8272], ["N", 0.4446, 0.7064, 0.7457], ["N", 0.8642, 0.1665, 0.976], ["Si", 0.8375, 0.7062, 0.7187], ["Hf", 0.7129, 0.07, 0.0319], ["N", 0.0485, 0.5994, 0.0721], ["N", 0.9373, 0.602, 0.7568], ["Hf", 0.2394, 0.9901, 0.4491], ["Hf", 0.4105, 0.6185, 0.0809], ["Si", 0.4439, 0.0895, 0.6973], ["Si", 0.917, 0.483, 0.8437], ["O", 0.9074, 0.8391, 0.7179], ["Hf", 0.2167, 0.5504, 0.4115], ["N", 0.5749, 0.19, 0.0202], ["O", 0.7575, 0.6991, 0.0862], ["Si", 0.1808, 0.0425, 0.6976], ["Hf", 0.0025, 0.8165, 0.5227], ["Hf", 0.9793, 0.215, 0.8445], ["O", 0.7594, 0.1962, 0.1883], ["Hf", 0.2377, 0.2701, 0.582], ["O", 0.7246, 0.3445, 0.5905], ["N", 0.3501, 0.2222, 0.0413], ["O", 0.9214, 0.4672, 0.5387], ["O", 0.8928, 0.5596, 0.3182], ["O", 0.3572, 0.6122, 0.5122], ["N", 0.0944, 0.6644, 0.5127], ["O", 0.9176, 0.0957, 0.3332], ["O", 0.4907, 0.3246, 0.2124], ["N", 0.2986, 0.3615, 0.3793], ["O", 0.7543, 0.9506, 0.8717], ["N", 0.5627, 0.1254, 0.6141], ["O", 0.6252, 0.961, 0.434], ["O", 0.3003, 0.6772, 0.9607], ["O", 0.406, 0.3068, 0.62], ["Si", 0.467, 0.6239, 0.6185], ["N", 0.3871, 0.5541, 0.2673], ["O", 0.3074, 0.9802, 0.0458], ["Si", 0.932, 0.4459, 0.3938], ["Si", 0.2107, 0.2572, 0.0672], ["O", 0.0754, 0.4093, 0.3618], ["O", 0.4717, 0.9764, 0.7905], ["O", 0.8429, 0.3411, 0.3535], ["O", 0.958, 0.7484, 0.2049], ["O", 0.9709, 0.3852, 0.114], ["O", 0.2987, 0.0421, 0.2931], ["O", 0.9821, 0.9104, 0.9279], ["O", 0.3339, 0.8368, 0.3925], ["O", 0.8261, 0.7039, 0.572], ["O", 0.4235, 0.1904, 0.8068], ["O", 0.1547, 0.8298, 0.1194], ["Hf", 0.9344, 0.9179, 0.2483], ["Hf", 0.5692, 0.309, 0.5308], ["O", 0.0488, 0.4348, 0.8961], ["N", 0.1054, 0.1831, 0.987], ["O", 0.1399, 0.1873, 0.7142], ["N", 0.5512, 0.6846, 0.9854], ["Hf", 0.4604, 0.3849, 0.787], ["O", 0.5562, 0.6952, 0.526], ["Hf", 0.6805, 0.3515, 0.2749], ["Hf", 0.0957, 0.5747, 0.6648], ["Si", 0.8624, 0.3576, 0.6204], ["Hf", 0.3058, 0.8917, 0.2041], ["N", 0.5588, 0.431, 0.3942], ["O", 0.6317, 0.7438, 0.3161], ["O", 0.6255, 0.2076, 0.384], ["O", 0.7174, 0.7043, 0.7977], ["Hf", 0.1273, 0.9871, 0.9931], ["O", 0.2062, 0.4055, 0.0626], ["O", 0.4817, 0.4395, 0.0196], ["Si", 0.6568, 0.0211, 0.5705], ["Hf", 0.6243, 0.8093, 0.1301], ["O", 0.1788, 0.4375, 0.5852]]}, "structure_after_r2scan": {"lattice_angstrom": [[11.337, -0.156, 0.081], [-0.156, 11.036, -0.02], [0.081, -0.02, 11.257]], "sites_fractional": [["Hf", 0.7381, 0.0816, 0.3361], ["O", 0.707, 0.4721, 0.1424], ["O", 0.8356, 0.5114, 0.9591], ["Hf", 0.7009, 0.7907, 0.4762], ["N", 0.1454, 0.1731, 0.4427], ["N", 0.3117, 0.0612, 0.6153], ["N", 0.5709, 0.9414, 0.0039], ["Si", 0.0743, 0.4617, 0.0361], ["O", 0.5169, 0.4915, 0.6442], ["O", 0.0219, 0.027, 0.141], ["O", 0.0798, 0.9048, 0.376], ["O", 0.9483, 0.2527, 0.5703], ["O", 0.6644, 0.8916, 0.6412], ["N", 0.4446, 0.7782, 0.1851], ["Si", 0.8887, 0.946, 0.8205], ["Hf", 0.9743, 0.0969, 0.5095], ["Si", 0.093, 0.7046, 0.1645], ["O", 0.171, 0.6524, 0.2695], ["Hf", 0.4562, 0.7047, 0.3601], ["Hf", 0.4432, 0.0736, 0.957], ["O", 0.9285, 0.0697, 0.749], ["Hf", 0.5844, 0.8287, 0.8406], ["Hf", 0.9508, 0.1992, 0.1293], ["O", 0.6173, 0.4268, 0.8427], ["Si", 0.4297, 0.4171, 0.3198], ["O", 0.199, 0.6619, 0.7563], ["O", 0.3382, 0.4915, 0.8238], ["N", 0.7551, 0.9574, 0.1898], ["O", 0.7863, 0.0783, 0.5273], ["Si", 0.3225, 0.6416, 0.8219], ["Si", 0.4774, 0.3009, 0.0728], ["O", 0.1529, 0.2412, 0.2035], ["N", 0.092, 0.9675, 0.5928], ["O", 0.8615, 0.8705, 0.4197], ["Hf", 0.6562, 0.539, 0.9721], ["Hf", 0.8703, 0.582, 0.139], ["N", 0.8865, 0.3555, 0.7645], ["Si", 0.1705, 0.2847, 0.3404], ["O", 0.1971, 0.9884, 0.8275], ["N", 0.4416, 0.7049, 0.7463], ["N", 0.8679, 0.1664, 0.9763], ["Si", 0.833, 0.7022, 0.7189], ["Hf", 0.7118, 0.0776, 0.0345], ["N", 0.0466, 0.6043, 0.0648], ["N", 0.9335, 0.6017, 0.7567], ["Hf", 0.2369, 0.985, 0.4474], ["Hf", 0.4098, 0.62, 0.0813], ["Si", 0.4415, 0.085, 0.6959], ["Si", 0.9143, 0.4808, 0.8439], ["O", 0.9037, 0.8379, 0.7172], ["Hf", 0.2176, 0.5512, 0.4106], ["N", 0.5744, 0.1966, 0.0229], ["O", 0.7583, 0.6998, 0.0842], ["Si", 0.1801, 0.0398, 0.697], ["Hf", 0.0004, 0.8126, 0.5231], ["Hf", 0.9822, 0.216, 0.8433], ["O", 0.7597, 0.1987, 0.1872], ["Hf", 0.2413, 0.2695, 0.5774], ["O", 0.7256, 0.3478, 0.5897], ["N", 0.3509, 0.2312, 0.0359], ["O", 0.9246, 0.4688, 0.5372], ["O", 0.8985, 0.5579, 0.3151], ["O", 0.3572, 0.6103, 0.5137], ["N", 0.098, 0.6649, 0.5126], ["O", 0.9193, 0.0985, 0.3342], ["O", 0.4868, 0.3215, 0.2174], ["N", 0.297, 0.3603, 0.384], ["O", 0.7538, 0.9488, 0.8715], ["N", 0.5615, 0.1235, 0.6138], ["O", 0.6273, 0.9588, 0.4351], ["O", 0.3033, 0.6782, 0.9616], ["O", 0.4077, 0.3037, 0.6154], ["Si", 0.4645, 0.6245, 0.6185], ["N", 0.3865, 0.5546, 0.2704], ["O", 0.3077, 0.9858, 0.0456], ["Si", 0.9334, 0.4437, 0.3923], ["Si", 0.2124, 0.2628, 0.0637], ["O", 0.0748, 0.4053, 0.3621], ["O", 0.4707, 0.9738, 0.7913], ["O", 0.8381, 0.3397, 0.3558], ["O", 0.96, 0.749, 0.2044], ["O", 0.9736, 0.3854, 0.1155], ["O", 0.3036, 0.0439, 0.2951], ["O", 0.981, 0.9173, 0.9238], ["O", 0.3293, 0.8337, 0.3901], ["O", 0.8211, 0.6988, 0.5727], ["O", 0.4232, 0.1886, 0.804], ["O", 0.1585, 0.8313, 0.1206], ["Hf", 0.9324, 0.9185, 0.2508], ["Hf", 0.5711, 0.3099, 0.5302], ["O", 0.0441, 0.4313, 0.8952], ["N", 0.106, 0.1854, 0.9864], ["O", 0.1395, 0.1862, 0.711], ["N", 0.5526, 0.6893, 0.9874], ["Hf", 0.4622, 0.3818, 0.7841], ["O", 0.5534, 0.6983, 0.5259], ["Hf", 0.6799, 0.3543, 0.2749], ["Hf", 0.0893, 0.5688, 0.6612], ["Si", 0.8623, 0.3563, 0.6186], ["Hf", 0.3103, 0.8944, 0.2017], ["N", 0.5584, 0.433, 0.3948], ["O", 0.6335, 0.7429, 0.3152], ["O", 0.6237, 0.2068, 0.3839], ["O", 0.7144, 0.6988, 0.8004], ["Hf", 0.1279, 0.986, 0.9934], ["O", 0.2049, 0.4131, 0.0587], ["O", 0.4878, 0.4484, 0.0328], ["Si", 0.6565, 0.0206, 0.5711], ["Hf", 0.6262, 0.8112, 0.1307], ["O", 0.1768, 0.4343, 0.5867]]}, "run_times": ["r²SCAN and HSE06 on the channel's crystal in our DFT code (8 atoms): 8 s on 16 vCPUs (Intel Xeon).", "melt, quench and vibrations of the glass with PET-MAD, 6 runs (110 atoms): 1,594 to 2,235 s each on 4 vCPUs (AMD EPYC).", "r²SCAN relaxation of the glass in our DFT code, 6 runs (110 atoms): 132 to 493 s each on 16 vCPUs (AMD EPYC, Intel Xeon).", "levels of the glass in our DFT code, once with HSE06 and twice with dielectric-dependent PBE0, 6 runs (110 atoms): 408 to 631 s each on 16 vCPUs (AMD EPYC, Intel Xeon).", "melt and quench of the insulator on the channel with PET-MAD, 10 runs (288 atoms): 636 to 1,786 s each on 16 vCPUs (AMD EPYC, Intel Xeon).", "r²SCAN relaxation of the stack in our DFT code, 10 runs (384 atoms): 231 to 625 s each on 16 vCPUs (AMD EPYC, Intel Xeon)."]}